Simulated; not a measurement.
{"formula": "K2ZnPt2O6", "space_group": "C2/m", "property": "electric field gradients and quadrupole couplings", "method": {"name": "r²SCAN", "program": "dft", "known_error": "In our tests on 74 crystals, 83 quadrupole couplings of various elements lay typically 10% from the measured ones, and within 25% four times in five, though small ones can be far off."}, "notes": ["The gradients are for atoms at rest. Vzz is the tensor's principal value of largest size. A coupling is the size of eQVzz/h, for the isotope's tabulated quadrupole moment Q (Stone, IAEA, INDC(NDS)-0833, 2021). A site's number counts its element's sites in the structure's order.", "Spin–orbit coupling is left out, which can move the gradients at and beside Pt. In our tests it moved some heavy elements' by next to nothing, and Bi's in Bi₂Se₃ by over half.", "The remaining notes are on the crystal's structure and ground state.", "The gap of an oxide of Zn, Cd, In or tetravalent Sn in r²SCAN is often half the real one.", "With spin–orbit coupling a gap in r²SCAN is usually too narrow, so it needn't be nearer the real one than the gap without."], "structure": {"cell": {"a": 5.391, "b": 9.413, "c": 6.248, "beta": 106.1}, "sites": [["K", "4g", 0, 0.1636, 0], ["Zn", "2c", 0, 0, 0.5], ["Pt", "4h", 0, 0.334, 0.5], ["O", "4i", 0.2899, 0, 0.332], ["O", "8j", 0.2248, 0.1726, 0.6673]], "relaxed_in": "r²SCAN", "starting_structure": "a calculated one from the Alexandria database"}, "values": {"sites": {"K": {"Vzz_1e21_V_per_m2": -4.33, "asymmetry": 0.09, "isotope": "39K", "quadrupole_coupling_size_MHz": 6.32, "highest_NQR_line_MHz": 3.16}, "Zn": {"Vzz_1e21_V_per_m2": 4.68, "asymmetry": 0.03, "Vzz_axis": "at 65° to its shortest bond (to O)", "isotope": "67Zn", "quadrupole_coupling_size_MHz": 13.8, "highest_NQR_line_MHz": 4.14}, "Pt": {"Vzz_1e21_V_per_m2": null}, "O1": {"Vzz_1e21_V_per_m2": -10.8, "asymmetry": 0.61, "isotope": "17O", "quadrupole_coupling_size_MHz": 6.67, "highest_NQR_line_MHz": 1.88}, "O2": {"Vzz_1e21_V_per_m2": -11.1, "asymmetry": 0.61, "isotope": "17O", "quadrupole_coupling_size_MHz": 6.89, "highest_NQR_line_MHz": 1.95}}}, "ground_state": {"method": "r²SCAN", "program": "dft", "energy_above_hull_meV_per_atom": 0, "magnetic_order": "none"}, "notes_on_the_results": {"notes": ["In 10²¹ V/m², Vzz comes out as −0.32 (asymmetry 0.55) at Pt. That isn't given as a value, since it's what is left of large parts that cancel, on which our codes have disagreed."]}, "run_times": {"this_property": ["r²SCAN single point with electric field gradients (11 atoms, 240 k-points): 18 s on 4 vCPUs (Intel Xeon)."]}}